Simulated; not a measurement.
{"formula": "Y6IrIn2", "space_group": "Amm2", "property": "plasma frequency and Fermi velocity", "method": {"name": "r²SCAN", "program": "The DFT code and BoltzTraP2 26.3.1", "known_error": "In our tests on 28 metals, its plasma frequencies missed the measured ones by 13% in the median and were mostly too high, most of all in the magnets Fe and FeSn, at 1.7 and 2.6 times the measured."}, "notes": ["BoltzTraP2 interpolated the bands from 152 irreducible k-points. The sums over the Fermi surface are at 300 K, without spin–orbit coupling. The plasma frequency is Drude's, unscreened. All electrons are taken to have one mean free path λ, which isn't calculated. Correlations that make electrons heavier are left out.", "These are the figures of the magnetic order that is given, and can change much with that order.", "The remaining notes are on the crystal's structure and ground state.", "r²SCAN can give a metal moments that are too large, or that the real one lacks, and can choose the wrong order."], "values": {"plasma_frequency_eV": 2.48, "rms_fermi_velocity_1e5_m_per_s": 2.75, "resistivity_times_mean_free_path_1e-16_ohm_m2": 26.2, "lowest_plasma_frequency_eV": 1.42, "highest_plasma_frequency_eV": 3.78, "resistivity_times_mean_free_path_along_best_axis_1e-16_ohm_m2": 12.9, "resistivity_times_mean_free_path_along_worst_axis_1e-16_ohm_m2": 56.3, "spin_polarisation_of_current_percent": 3}, "structure": {"cell": {"a": 3.886, "b": 15.171, "c": 8.57}, "sites": [["Y", "2a", 0, 0, 0], ["Y", "2b", 0.5, 0, 0.3749], ["Y", "4d", 0, 0.1999, 0.4085], ["Y", "4e", 0.5, 0.1227, 0.7274], ["Ir", "2a", 0, 0, 0.6278], ["In", "4e", 0.5, 0.165, 0.108]], "relaxed_in": "r²SCAN", "starting_structure": "a calculated one from the Alexandria database"}, "ground_state": {"method": "r²SCAN", "program": "dft", "energy_above_hull_meV_per_atom": 44, "magnetic_order": "ferromagnetic"}, "notes_on_the_results": {"notes": ["The plasma frequency is 3.78 eV along a, 1.45 along b and 1.42 along c, with a root mean square of 2.48.", "The resistivity times λ is 12.9 × 10⁻¹⁶ Ω m² along a, 51.5 along c and 56.3 along b, with a harmonic mean of 26.2.", "The mean plasma frequency is 1.78 eV for the majority spin and 1.72 eV for the minority spin, which add in squares. In these sums the two spins have 0.70 and 0.17 states per eV and atom, with root-mean-square velocities of 2.21 and 4.27 × 10⁵ m/s. With one relaxation time, the current's spin polarisation is 3%, in favour of the majority spin."]}, "run_times": {"this_property": ["r²SCAN single point with band energies, 3 runs (9 atoms, 336 k-points, spin-polarised): from 41 s (bands at 152 k-points) to 66 s (bands at 320 k-points) on 16 vCPUs, summing to 2.9 min.", "BoltzTraP2, band interpolation and Boltzmann transport, 2 runs (9 atoms, 15 bands): 6 s (60 irreducible k-points) and 6 s (152 irreducible k-points) on 4 vCPUs (AMD EPYC).", "Together these used 47 vCPU-minutes."]}}